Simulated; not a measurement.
{"formula": "Y3ScIr8", "space_group": "R3m", "property": "electric field gradients and quadrupole couplings", "method": {"name": "r²SCAN", "program": "dft", "known_error": "These runs use's own PAW data, which differ from the ground state's."}, "notes": ["The gradients are for atoms at rest. Vzz is the tensor's principal value of largest size. A coupling is the size of eQVzz/h, for the isotope's tabulated quadrupole moment Q (Stone, IAEA, INDC(NDS)-0833, 2021). A site's number counts its element's sites in the structure's order.", "Spin–orbit coupling is left out, which can move the gradients at and beside Ir. In our tests it moved some heavy elements' by next to nothing, and Bi's in Bi₂Se₃ by over half."], "caution": "Some of these results are doubtful; see the notes after them.", "structure": {"cell": {"a": 5.3, "c": 25.969}, "sites": [["Y", "3a", 0, 0, 0], ["Y", "3a", 0, 0, 0.126], ["Y", "3a", 0, 0, 0.5031], ["Sc", "3a", 0, 0, 0.6273], ["Ir", "3a", 0, 0, 0.3136], ["Ir", "3a", 0, 0, 0.8138], ["Ir", "9b", 0.1664, 0.8336, 0.8981], ["Ir", "9b", 0.1672, 0.8328, 0.3962]], "relaxed_in": "r²SCAN", "starting_structure": "a calculated one from the Alexandria database"}, "values": {"sites": {"Y1": {"Vzz_1e21_V_per_m2": 0.17, "asymmetry": 0.0}, "Y2": {"Vzz_1e21_V_per_m2": 0.25, "asymmetry": 0.0}, "Y3": {"Vzz_1e21_V_per_m2": 0.08, "asymmetry": 0.0}, "Sc": {"Vzz_1e21_V_per_m2": -0.31, "asymmetry": 0.0, "isotope": "45Sc", "quadrupole_coupling_size_MHz": 1.64, "highest_NQR_line_MHz": 0.352}, "Ir1": {"Vzz_1e21_V_per_m2": -21.9, "asymmetry": 0.0, "Vzz_axis": "along c", "isotope": "191Ir", "quadrupole_coupling_size_MHz": 433, "highest_NQR_line_MHz": 216}, "Ir2": {"Vzz_1e21_V_per_m2": -22.1, "asymmetry": 0.0, "Vzz_axis": "along c", "isotope": "191Ir", "quadrupole_coupling_size_MHz": 435, "highest_NQR_line_MHz": 218}, "Ir3": {"Vzz_1e21_V_per_m2": -21.8, "asymmetry": 0.01, "Vzz_axis": "at 35° to its shortest bond (to Ir)", "isotope": "191Ir", "quadrupole_coupling_size_MHz": 430, "highest_NQR_line_MHz": 215}, "Ir4": {"Vzz_1e21_V_per_m2": -22.2, "asymmetry": 0.01, "Vzz_axis": "at 35° to its shortest bond (to Ir)", "isotope": "191Ir", "quadrupole_coupling_size_MHz": 438, "highest_NQR_line_MHz": 219}}}, "ground_state": {"method": "r²SCAN", "program": "dft", "energy_above_hull_meV_per_atom": 14, "magnetic_order": "none"}, "notes_on_the_results": {"notes": ["By Löwdin's projections in the DFT code, Ir1's d orbitals hold 7.99 electrons, and dxy + dx²−y² − (dxz + dyz)/2 − dz² is +0.25, with z along the axis of Vzz; Ir2's d orbitals hold 8.00 electrons, and dxy + dx²−y² − (dxz + dyz)/2 − dz² is +0.25, with z along the axis of Vzz; Ir4's d orbitals hold 7.99 electrons, and dxy + dx²−y² − (dxz + dyz)/2 − dz² is +0.25, with z along the axis of Vzz. These counts move charge from anions to cations, so they compare only between sites with like neighbours, and to about 0.03 electron. A positive imbalance makes Vzz more positive, but uneven p orbitals, which aren't counted, often outweigh it.", "The gradient at Ir1, Ir2, Ir3 and Ir4 is less sure than the known error says.", "At Y1, Y2, Y3 and Sc, a coarser mesh of k-points may change the gradient by up to a quarter, or by 0.04 × 10²¹ V/m² where it is small.", "The remaining notes are on the crystal's structure and ground state.", "Spin–orbit coupling takes the ground state's density of states at the Fermi level from 0.54 to 0.69 per eV per atom. So large a change may come from a sharp peak, and is then unreliable."]}, "run_times": {"this_property": ["r²SCAN single point with electric field gradients (12 atoms, 864 k-points): 80 s on 4 vCPUs (Intel Xeon).", "r²SCAN single point with electric field gradients on a coarser k-mesh as a check (12 atoms, 500 k-points): 50 s on 4 vCPUs (Intel Xeon).", "r²SCAN single point (12 atoms, 500 k-points): 98 s on 4 vCPUs (Intel Xeon).", "Together these used 15 vCPU-minutes."]}}